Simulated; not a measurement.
{"material": "amorphous SiO₂/largely crystalline HfO₂ with an oxide layer of 50% B and 50% Sc, at 10.9×10¹⁴ cations/cm²", "family": "thinner and thicker dipole layers between amorphous silica and largely crystalline hafnia", "design": {"dopant": "Sc", "codopant": "B", "share": 50, "cations": 12}, "added_cations_1e14_per_cm2": {"B": 5.44, "Sc": 5.44}, "method": "Learned potentials made this structure. NEP89 quenched the two films, and PET-MAD relaxed them, and then, with every mass set to 25 u, melted the middle of the stack at 5000 K, held it at 3200 K for 4.5 ps, cooled it to 1400 K in 9 ps and then to 100 K, and relaxed it. r²SCAN at 500 eV (PAW, Γ point, dipole correction) then relaxed it for up to 12 steps, towards 0.12 eV/Å. Atoms tagged 0 stayed where the potentials put them, and those tagged 2 moved as one body. The undoped stacks' and crystalline oxides' values were calculated beforehand in the DFT code, with the same PAW files. A threshold shift is the vacuum step of a blank, which is the same stack with a layer of HfO₂, less this stack's. The blank's layer has as many cations as this one. What HSE06 adds to the blank is taken from a blank with eight. No cell was tested for whether bonds still join the silica to the hafnia.", "check_against_measurements": "At this dose the method failed its check. With La, Al and Y, mean shifts from the blank were 0.37 V off, where predicting no shift gives 0.29, though the three came out in the measured order. From the stack with no layer, which wasn't the check's zero, they were 0.20 V off. The measured values were interpolated or scaled from other doses, and the other elements and quantities are unchecked at this one. No measured shift was compared for B. Measured with Sc alone, in other stacks: −0.05 V for a whole film of its oxide, with fixed charge taken out (Adachi et al., ECS Transactions 11(4), 157, 2007).", "limits": "There is no silicon channel, gate metal or fixed charge, and the layer was put at the interface by hand. The potentials have no explicit long-range electrostatics. PET-MAD's energies favour large dipoles more than r²SCAN's do, so it probably exaggerates differences between layers. The slab's free faces can set its gap. The melt's height is fixed by an assumed volume for each oxide, which the added thickness mostly repeats.", "note": "This is one small glass. Its step scatters from glass to glass by 0.6 to 1.2 V, depending on the layer, so only the mean of many is a prediction. A state's shares are as the DFT code divides it among the atoms, and another division would give other shares.", "zero_of_the_shifts": "The blank only adds HfO₂ to HfO₂, which should shift nothing, yet its vacuum step lies 0.41 ± 0.05 V from that of the stack with no layer, for an unknown cause. So the zero of these shifts is unsure by about that much, and those from the blank were mostly more negative than the measured ones. This layer's mean shift is negative from the blank and positive from the stack with no layer, so the calculation doesn't show which way it moves a threshold.", "threshold_shift_of_all_cells_V": {"mean": -0.246, "standard_error": 0.081, "cells": 127, "mean_from_the_stack_with_no_layer": 0.161}, "r2SCAN": {"vacuum_step_hafnia_less_silica_eV": -2.157, "slab_gap_eV": 4.16, "highest_filled_state_shares": {"Si": 0.02, "O": 0.95, "Hf": 0.0, "B": 0.0, "Sc": 0.02}, "lowest_empty_state_shares": {"Si": 0.0, "O": 0.39, "Hf": 0.61, "B": 0.0, "Sc": 0.0}, "threshold_shift_V": -0.071, "largest_force_left_eV_per_angstrom": 0.076, "dopants": {"B": {"effective_coordination_number": 2.97, "oxygen_bond_angstrom": 1.367, "share_of_its_oxygens_on_Si": 0.24, "share_of_its_oxygens_on_Hf": 0.53}, "Sc": {"effective_coordination_number": 4.4, "oxygen_bond_angstrom": 2.039, "share_of_its_oxygens_on_Si": 0.42, "share_of_its_oxygens_on_Hf": 0.46}}, "Si_O_Si_bridges": 39, "oxygens_on_one_Si": 18, "O_O_bonds": 0}, "structure_from_the_learned_potentials": {"cell_angstrom": [10.5, 10.5, 30.0], "elements": "Si O O O O O O Si O Si O O Si O Si Si O O O O O O O Si O Si Si Si O Si O O Si O Si O O O Si Si O O O O O O Si Si O O O O O O Si Si O O O O O Si Si O O O O Si O Si O Si O Hf Hf O Hf Hf Hf O O Hf Hf O O Hf Hf O Hf O O O O O O O Hf O Hf Hf O O O Hf O O O O O O Hf O O Hf O O O Hf O O O Hf O O O Hf O Hf O O O O O O O Hf Hf O Hf Hf O O O O O B O O Sc B O B Sc O O O O O O O O O Sc Sc Sc B O O O Sc B B O O", "tags": "000101010101000101100110101010011100000101101001111000110010110010111110122221212221221211212122211112212211221111111222222112211121212112212111111111111111111111111111111111", "positions_angstrom": [[4.192, 7.309, 6.378], [10.113, 2.678, 7.054], [5.676, 0.878, 5.256], [3.18, 5.267, 11.778], [7.445, 2.252, 6.761], [3.682, 7.48, 13.103], [2.158, 2.069, 6.532], [4.892, 6.771, 14.099], [2.629, 6.923, 6.15], [0.545, 2.514, 12.249], [1.363, 6.406, 8.478], [2.181, 7.499, 10.782], [7.486, 5.762, 8.712], [6.693, 7.176, 8.599], [5.198, 10.013, 6.075], [8.941, 1.204, 10.491], [8.448, 8.192, 6.511], [7.531, 5.181, 10.215], [8.338, 8.239, 11.254], [10.499, 6.681, 6.111], [5.989, 3.708, 5.388], [3.794, 3.31, 10.116], [10.427, 8.185, 9.543], [3.377, 1.341, 7.328], [6.468, 1.634, 14.479], [1.363, 6.176, 6.851], [0.159, 2.126, 15.308], [5.959, 2.256, 6.138], [6.732, 9.316, 13.346], [1.162, 3.162, 7.214], [6.44, 9.789, 7.096], [9.176, 5.906, 13.025], [0.899, 6.972, 9.886], [9.846, 10.389, 10.681], [8.837, 1.728, 7.358], [5.156, 6.067, 6.018], [8.263, 9.516, 8.914], [6.666, 4.734, 7.758], [5.213, 7.354, 9.216], [7.915, 2.774, 20.133], [4.788, 8.552, 5.472], [7.444, 0.724, 11.102], [4.64, 5.877, 9.673], [4.737, 2.256, 7.238], [6.86, 3.132, 16.622], [1.644, 3.34, 8.77], [6.424, 5.077, 6.164], [7.409, 1.889, 15.76], [7.522, 8.096, 17.253], [2.287, 1.886, 18.816], [0.631, 4.072, 12.639], [8.926, 6.031, 8.029], [8.643, 1.626, 8.966], [3.774, 10.405, 6.744], [4.281, 4.727, 10.735], [0.067, 5.568, 12.381], [4.245, 7.67, 7.975], [7.83, 5.786, 5.663], [5.224, 8.458, 10.38], [1.404, 4.589, 6.527], [1.261, 6.515, 13.04], [9.181, 8.995, 10.145], [8.938, 6.659, 6.518], [8.978, 0.225, 6.746], [9.674, 2.299, 11.416], [2.813, 1.052, 8.825], [0.155, 5.836, 10.768], [2.484, 2.391, 9.79], [1.747, 2.058, 11.209], [2.592, 6.724, 12.145], [9.01, 1.966, 15.514], [8.029, 9.513, 7.304], [4.228, 5.501, 14.781], [9.568, 1.514, 24.318], [4.32, 9.347, 23.216], [0.821, 7.908, 24.741], [6.069, 1.512, 24.318], [0.841, 3.185, 19.432], [9.568, 6.763, 24.316], [5.014, 8.068, 15.144], [2.57, 8.231, 22.924], [7.818, 9.35, 23.22], [2.57, 6.76, 24.314], [2.186, 4.622, 18.963], [0.816, 5.468, 24.683], [0.819, 4.097, 23.215], [9.644, 5.824, 20.484], [7.814, 5.47, 24.69], [0.72, 8.477, 19.302], [4.441, 9.43, 20.906], [7.82, 2.662, 24.744], [7.053, 0.464, 16.667], [6.069, 2.983, 22.928], [1.175, 7.303, 17.674], [7.82, 7.912, 24.744], [4.318, 7.908, 24.742], [7.818, 4.1, 23.218], [5.814, 4.965, 18.724], [5.336, 3.277, 17.831], [7.82, 8.402, 19.331], [7.823, 6.753, 20.681], [2.569, 2.98, 22.923], [4.317, 2.659, 24.742], [4.546, 1.48, 13.794], [7.814, 0.221, 24.692], [9.557, 0.261, 22.733], [0.826, 1.65, 20.851], [6.52, 2.413, 19.398], [0.822, 2.659, 24.742], [2.565, 0.256, 22.732], [2.545, 5.641, 20.589], [4.986, 1.138, 17.758], [4.337, 4.724, 21.088], [2.508, 0.552, 20.456], [3.85, 0.382, 15.413], [1.781, 6.037, 15.897], [2.248, 9.837, 18.783], [0.82, 9.347, 23.216], [9.568, 8.235, 22.929], [6.064, 0.26, 22.732], [0.816, 0.218, 24.685], [4.319, 4.098, 23.215], [2.566, 5.506, 22.731], [3.444, 7.385, 20.132], [4.042, 10.243, 12.889], [6.069, 6.76, 24.317], [6.063, 5.509, 22.73], [6.067, 5.69, 20.5], [0.823, 9.635, 21.064], [0.87, 6.911, 20.656], [4.32, 0.217, 24.688], [8.232, 8.03, 15.045], [6.07, 8.233, 22.929], [5.738, 7.685, 19.862], [9.557, 5.51, 22.731], [5.994, 0.62, 20.672], [9.6, 0.493, 20.688], [9.569, 2.984, 22.929], [2.569, 1.511, 24.315], [2.761, 4.263, 15.269], [4.319, 5.466, 24.687], [9.985, 4.67, 18.822], [7.858, 4.241, 20.862], [0.776, 4.351, 21.112], [7.246, 2.968, 10.924], [6.813, 4.252, 10.914], [4.262, 1.473, 20.755], [9.571, 9.766, 19.103], [3.391, 9.178, 14.499], [6.142, 0.428, 17.763], [0.48, 1.788, 13.714], [1.789, 7.32, 16.436], [0.097, 5.46, 17.044], [5.647, 4.482, 11.56], [9.021, 6.317, 16.472], [0.666, 3.659, 15.757], [5.438, 1.546, 11.857], [1.012, 1.123, 16.24], [7.813, 1.6, 21.261], [3.244, 2.914, 13.904], [2.166, 8.456, 15.84], [9.298, 2.269, 19.434], [7.927, 7.438, 13.025], [2.675, 0.71, 17.197], [5.714, 9.8, 11.731], [4.518, 8.19, 20.262], [9.509, 7.312, 19.07], [7.8, 9.59, 21.053], [6.488, 10.165, 18.851], [6.69, 9.245, 15.285], [8.297, 7.429, 16.305], [6.635, 1.824, 11.336], [6.218, 6.524, 13.295], [3.699, 3.385, 16.719]]}, "structure_after_r2SCAN": {"cell_angstrom": [10.5, 10.5, 30.0], "elements": "Si O O O O O O Si O Si O O Si O Si Si O O O O O O O Si O Si Si Si O Si O O Si O Si O O O Si Si O O O O O O Si Si O O O O O O Si Si O O O O O Si Si O O O O Si O Si O Si O Hf Hf O Hf Hf Hf O O Hf Hf O O Hf Hf O Hf O O O O O O O Hf O Hf Hf O O O Hf O O O O O O Hf O O Hf O O O Hf O O O Hf O O O Hf O Hf O O O O O O O Hf Hf O Hf Hf O O O O O B O O Sc B O B Sc O O O O O O O O O Sc Sc Sc B O O O Sc B B O O", "tags": "000101010101000101100110101010011100000101101001111000110010110010111110122221212221221211212122211112212211221111111222222112211121212112212111111111111111111111111111111111", "positions_angstrom": [[4.192, 7.309, 6.378], [10.113, 2.678, 7.054], [5.676, 0.878, 5.256], [3.153, 5.22, 11.726], [7.445, 2.252, 6.761], [3.742, 7.399, 13.04], [2.158, 2.069, 6.532], [4.907, 6.701, 14.088], [2.629, 6.923, 6.15], [0.574, 2.516, 12.209], [1.363, 6.406, 8.478], [2.213, 7.504, 10.755], [7.486, 5.762, 8.712], [6.693, 7.176, 8.599], [5.198, 10.013, 6.075], [8.967, 1.219, 10.486], [8.448, 8.192, 6.511], [7.528, 5.192, 10.221], [8.388, 8.218, 11.213], [10.499, 6.681, 6.111], [5.989, 3.708, 5.388], [3.822, 3.296, 10.068], [10.467, 8.22, 9.516], [3.377, 1.341, 7.328], [6.407, 1.617, 14.309], [1.363, 6.176, 6.851], [0.088, 2.069, 15.22], [5.959, 2.256, 6.138], [6.722, 9.24, 13.271], [1.162, 3.162, 7.214], [6.44, 9.789, 7.096], [9.19, 5.846, 12.972], [0.917, 6.995, 9.872], [9.866, 10.4, 10.672], [8.837, 1.728, 7.358], [5.156, 6.067, 6.018], [8.263, 9.516, 8.914], [6.666, 4.734, 7.758], [5.213, 7.354, 9.216], [7.856, 2.636, 19.901], [4.788, 8.552, 5.472], [7.49, 0.74, 11.134], [4.646, 5.874, 9.658], [4.737, 2.256, 7.238], [6.756, 3.038, 16.487], [1.644, 3.34, 8.77], [6.424, 5.077, 6.164], [7.339, 1.837, 15.595], [7.485, 7.976, 17.052], [2.328, 1.806, 18.657], [0.68, 4.068, 12.626], [8.926, 6.031, 8.029], [8.643, 1.626, 8.966], [3.774, 10.405, 6.744], [4.285, 4.711, 10.699], [0.095, 5.557, 12.343], [4.245, 7.67, 7.975], [7.83, 5.786, 5.663], [5.228, 8.438, 10.386], [1.404, 4.589, 6.527], [1.279, 6.519, 12.986], [9.213, 9.009, 10.119], [8.938, 6.659, 6.518], [8.978, 0.225, 6.746], [9.71, 2.34, 11.363], [2.813, 1.052, 8.825], [0.172, 5.846, 10.737], [2.501, 2.391, 9.772], [1.774, 2.046, 11.188], [2.613, 6.693, 12.093], [8.939, 1.923, 15.373], [8.029, 9.513, 7.304], [4.234, 5.428, 14.766], [9.524, 1.368, 24.073], [4.276, 9.201, 22.972], [0.777, 7.762, 24.496], [6.025, 1.366, 24.073], [0.785, 3.045, 19.183], [9.524, 6.617, 24.072], [4.997, 8.025, 15.1], [2.526, 8.084, 22.679], [7.774, 9.204, 22.975], [2.525, 6.614, 24.069], [2.1, 4.53, 18.694], [0.772, 5.321, 24.438], [0.775, 3.95, 22.97], [9.598, 5.688, 20.247], [7.77, 5.324, 24.445], [0.672, 8.355, 19.072], [4.38, 9.286, 20.663], [7.776, 2.516, 24.499], [7.009, 0.394, 16.483], [6.025, 2.836, 22.684], [1.09, 7.253, 17.414], [7.776, 7.765, 24.5], [4.274, 7.762, 24.498], [7.773, 3.954, 22.973], [5.762, 4.855, 18.502], [5.218, 3.159, 17.666], [7.774, 8.262, 19.111], [7.774, 6.61, 20.452], [2.525, 2.834, 22.678], [4.273, 2.513, 24.498], [4.486, 1.453, 13.651], [7.77, 0.074, 24.448], [9.513, 0.115, 22.488], [0.763, 1.514, 20.601], [6.445, 2.285, 19.199], [0.777, 2.512, 24.497], [2.52, 0.11, 22.487], [2.499, 5.501, 20.337], [4.937, 1.011, 17.59], [4.283, 4.577, 20.844], [2.469, 0.427, 20.244], [3.768, 0.356, 15.254], [1.718, 5.957, 15.679], [2.197, 9.743, 18.568], [0.775, 9.2, 22.971], [9.524, 8.088, 22.684], [6.02, 0.113, 22.488], [0.772, 0.071, 24.44], [4.275, 3.951, 22.971], [2.521, 5.36, 22.486], [3.405, 7.238, 19.863], [4.04, 10.205, 12.755], [6.025, 6.614, 24.072], [6.019, 5.363, 22.486], [6.014, 5.565, 20.269], [0.772, 9.501, 20.838], [0.833, 6.77, 20.41], [4.275, 0.071, 24.443], [8.323, 7.983, 14.904], [6.026, 8.087, 22.684], [5.701, 7.565, 19.631], [9.512, 5.364, 22.487], [5.945, 0.494, 20.445], [9.546, 0.361, 20.446], [9.524, 2.838, 22.684], [2.525, 1.365, 24.07], [2.719, 4.2, 15.092], [4.274, 5.32, 24.442], [9.923, 4.531, 18.606], [7.814, 4.101, 20.626], [0.748, 4.196, 20.865], [7.272, 2.985, 10.953], [6.816, 4.26, 10.922], [4.222, 1.337, 20.594], [9.523, 9.632, 18.871], [3.404, 9.125, 14.345], [6.102, 0.326, 17.576], [0.461, 1.742, 13.645], [1.707, 7.253, 16.174], [0.06, 5.37, 16.854], [5.637, 4.48, 11.549], [8.936, 6.156, 16.287], [0.607, 3.586, 15.668], [5.428, 1.541, 11.757], [0.895, 1.061, 16.182], [7.774, 1.472, 21.041], [3.185, 2.889, 13.709], [2.073, 8.38, 15.562], [9.232, 2.131, 19.189], [7.939, 7.368, 12.936], [2.631, 0.644, 17.012], [5.759, 9.803, 11.663], [4.471, 8.055, 20.01], [9.465, 7.177, 18.855], [7.76, 9.458, 20.824], [6.456, 10.031, 18.633], [6.721, 9.132, 15.195], [8.296, 7.311, 16.121], [6.659, 1.833, 11.329], [6.266, 6.44, 13.351], [3.604, 3.219, 16.514]]}, "run_times": ["melt and quench of 2 cells with the learned potential PET-MAD, 64 runs (174 atoms): 3,039 to 5,379 s each on 4 vCPUs (AMD EPYC).", "r²SCAN relaxation, 127 runs (174 atoms): 98 to 826 s each on 16 vCPUs (AMD EPYC, Intel Xeon).", "HSE06 single point, 4 runs (174 atoms): 584 to 919 s each on 16 vCPUs (AMD EPYC, Intel Xeon)."]}